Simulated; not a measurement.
{"formula": "AgScSnSe4", "space_group": "Imma", "property": "Mössbauer parameters", "of": {"nucleus": "119Sn"}, "method": {"name": "r²SCAN+rVV10", "program": "dft", "known_error": "In our tests its isomer shifts missed 27 measured ones by 0.12 mm/s on average, and its splittings were typically a quarter off, and too large for tin(II)."}, "notes": ["The parameters are for atoms at rest. Velocities are for the γ ray of 23.87 keV. The splitting has the sign of eQVzz, for the excited level's tabulated quadrupole moment Q of −132 mb (Stone, IAEA, INDC(NDS)-0833, 2021).", "The isomer shift is against CaSnO₃ or SnO₂, from the density at the nucleus by a straight line that is fitted to the measured shifts of 27 sites. How well it ranks similar crystals hasn't been tested.", "Spin–orbit coupling is left out, which can move the gradients at and beside Sn. In our tests it moved some heavy elements' by next to nothing, and Bi's in Bi₂Se₃ by over half.", "Where the asymmetry is near 1, the signs and Vzz's axis say little.", "The remaining notes are on the crystal's structure and ground state.", "r²SCAN+rVV10 puts Cu's and Ag's filled d levels too high, so such a compound's gap is typically 0.6 to 1.1 eV too narrow, and can close."], "values": {"sites": {"Sn": {"isomer_shift_mm_per_s": 1.51, "quadrupole_splitting_mm_per_s": 0.22, "Vzz_1e21_V_per_m2": -2.42, "asymmetry": 0.83, "Vzz_axis": "at 19° to its shortest bond (to Se)"}}}, "structure": {"cell": {"a": 7.874, "b": 8.018, "c": 11.218}, "sites": [["Ag", "4e", 0, 0.25, 0.636], ["Sc", "4c", 0.25, 0.25, 0.25], ["Sn", "4a", 0, 0, 0], ["Se", "8h", 0, 0.0199, 0.2406], ["Se", "8i", 0.2362, 0.25, 0.0061]], "relaxed_in": "r²SCAN+rVV10", "starting_structure": "a calculated one from the Alexandria database"}, "ground_state": {"method": "r²SCAN+rVV10", "program": "dft", "energy_above_hull_meV_per_atom": 20, "magnetic_order": "none"}, "notes_on_the_results": {"notes": ["By Löwdin's projections, Sn's valence shell holds 1.29 s and 2.02 p electrons, of which the p orbital along the axis of Vzz holds 0.68 electrons, and the two across it 0.67 each on average. These counts move charge from anions to cations, so they compare only between sites with like neighbours, and to about 0.03 electron. In our tests an imbalance of under 0.2 electron followed the gradient poorly. In a few test crystals an s electron was worth about +3.6 mm/s of shift, and a p electron −0.4."]}, "run_times": {"this_property": ["r²SCAN+rVV10 single point with electric field gradients, 2 runs (14 atoms): 27 s (288 k-points) and 31 s (8×8×8 k-mesh) on 16 vCPUs (AMD EPYC).", "r²SCAN+rVV10 single point (14 atoms, 288 k-points): 23 s on 16 vCPUs (AMD EPYC).", "Together these used 22 vCPU-minutes."]}}